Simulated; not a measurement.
{"formula": "PtSiS", "space_group": "Pca2_1", "property": "elastic stiffness", "method": {"name": "r²SCAN, from the stresses under strains of about 1% with the atoms relaxed, at 0 K", "program": "dft", "known_error": "In our tests of r²SCAN on semiconductors and insulators without moments, the bulk modulus was typically 6% from the measured one (167 crystals), and the shear modulus 4%, mostly too high (57)."}, "notes": ["The constants are the independent ones, in Voigt's notation, with x along a and y in the plane of a and b.", "The first three moduli are a polycrystal's, as Hill's means of Reuss's and Voigt's bounds, and they give the sound speeds and the Debye temperature. The hydrostatic bulk modulus is a single crystal's, in the limit of zero pressure. The minimum conductivity is Cahill's estimate of what vibrations alone would carry in the same solid fully disordered, at high temperature, and isn't the crystal's.", "An elastically stable crystal can still have unstable vibrations.", "The values leave out spin–orbit coupling.", "The remaining notes are on the crystal's structure and ground state.", "The gap in r²SCAN is typically 20 to 30% too narrow, by our tests."], "values": {"bulk_modulus_GPa": 156, "shear_modulus_GPa": 90.7, "young_modulus_GPa": 228, "poisson_ratio": 0.26, "elastically_stable": true, "elastic_constants_GPa": {"C11": 325, "C12": 75.9, "C13": 74.8, "C22": 304, "C23": 68.6, "C33": 336, "C44": 71.4, "C55": 73.7, "C66": 75.1}, "density_g_per_cm3": 8.64, "hydrostatic_bulk_modulus_GPa": 156, "bulk_modulus_bounds_GPa": [156, 156], "shear_modulus_bounds_GPa": [87.6, 93.7], "universal_anisotropy_index": 0.35, "bulk_over_shear_modulus": 1.72, "young_moduli_along_x_y_z_GPa": [295, 278, 309], "linear_compressibilities_along_x_y_z_per_TPa": [2.07, 2.31, 2.05], "longitudinal_sound_speed_km_per_s": 5.66, "transverse_sound_speed_km_per_s": 3.24, "mean_sound_speed_km_per_s": 3.6, "debye_temperature_K": 422, "minimum_lattice_thermal_conductivity_W_per_m_K": 1.0}, "structure": {"cell": {"a": 5.799, "b": 5.886, "c": 5.746}, "sites": [["Pt", "4a", 0.0119, 0.2383, 0], ["Si", "4a", 0.1074, 0.1322, 0.3893], ["S", "4a", 0.1112, 0.6408, 0.1032]], "relaxed_in": "r²SCAN", "starting_structure": "a calculated one from the Alexandria database"}, "ground_state": {"method": "r²SCAN", "program": "dft", "energy_above_hull_meV_per_atom": 0, "magnetic_order": "none"}, "run_times": {"this_property": ["r²SCAN relaxation in a fixed cell for the elastic constants, 6 runs (12 atoms, 96 k-points, 4 steps): 11 to 26 s each on 16 vCPUs, summing to 95 s."]}}